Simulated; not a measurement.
{"title": "Selective deposition: Mo(CO)₆ [hexacarbonylmolybdenum] on a layer of the inhibitor EtI [iodoethane] on bare Mo(110)", "layer": {"each_molecule_binds_by": "EtI → C₂H₅* + I*", "molecules_in_the_full_cell": 4, "molecules_per_nm2": 2.6, "note": "The layer is taken as given here, whether or not it would form and last at a process's temperature."}, "notation": "A star marks what is bound to the surface, and an inhibitor's group is written as its formula in square brackets.", "series": [{"series": "Selective deposition: Mo(CO)₆ [hexacarbonylmolybdenum] on a layer of EtI [iodoethane] on each surface", "what_changes": "the surface"}, {"series": "Selective deposition: each precursor on a layer of EtI [iodoethane] on bare Mo(110)", "what_changes": "the precursor"}, {"series": "Selective deposition: Mo(CO)₆ [hexacarbonylmolybdenum] on a layer of each inhibitor on bare Mo(110)", "what_changes": "the inhibitor"}], "method": {"slab": "The slab was cut from the bulk crystal, with 4 atomic layers. The lowest 2 are held at the bulk's places. Its pattern was then repeated in a wider cell. Learned potentials proposed the layer's packing. For this record DFT relaxed all but the 44 held atoms of the slab's 120 (Mo₈₈C₈H₂₀I₄), in a periodic cell of 12.96 by 13.34 Å at 117° (1.54 nm²) that is 27.5 Å high. Those atoms and that height are the full layer's.", "dft": "Plane-wave PAW DFT, with a cutoff of 540 eV (around which the plane waves fade out), a 2×2 mesh of k-points shifted from Γ by 0.5 and 0.5 of a step, Gaussian smearing of 0.2 eV and a dipole correction. Each gas is one molecule in a box, at the same cutoff. Structures were converged on r²SCAN+rVV10's own forces, to 0.05 eV/Å, or at worst 0.1, unless a doubt says otherwise, by our optimiser, in which a learned potential only chooses the next point. Each energy is then a single point with a search for lower electronic states, magnetic ones included. The values in optB88-vdW and rev-vdW-DF2 are such single points on r²SCAN+rVV10's structures, and not those methods' own minima or saddles.", "search": "The structures were proposed by the potential PET-MAD (PET-MAD-S 1.6, learned from r²SCAN without spin), with D3(BJ) added. For binding, the whole precursor was dropped on the layer from up to 32 starts, and the lowest were briefly annealed with the layer. A reaction's own start counts as bound too, unless the potential's way in to it has a hump that would hinder it. A lower start behind such a hump is noted, or listed as a reaction if it binds by over 1.8 eV. Each search's energies count from the lowest, in DFT, of a few forms of the layer alone, among them any lower one that it had itself made. These reactions were searched, unless a note says otherwise: the sort that is fastest on the clean face and up to two others, at the roomiest places that the layer leaves, and the likeliest of a few sorts of attack on the inhibitor. For each, the precursor was lowered into the layer from up to 32 starts, held with its bonds half made, and annealed. The lowest structures were climbed to saddles, or scanned along those bonds. Where the top was low, the precursor was also drawn back out by stages, to look for a higher point on its way in. DFT then converged the best path's top and its products, but didn't follow the path between them. A saddle has a negative curvature in DFT along the reacting bonds, and may have soft unstable motions besides. Where none was reached, the top is a structure that springs held, without the springs' energy, which can lie above or below the true saddle. Where the way in has a top too, the values are for the one whose free energy at 500 K is estimated to be higher, and each rate takes whichever is higher by its own method and temperature. A second learned potential also annealed some of the best structures, and its structure is used where DFT found that clearly lower. A lower pose or path, or another reaction altogether, may exist.", "warnings": "The optimiser's points go through the program's interface for dynamics, which can warn of a trajectory's energy whenever the search jumps to an unrelated structure. A real change of electronic state at a given structure shows against its single point, and is then listed as a doubt.", "states": "All of these are r²SCAN+rVV10's, unless a key names another method. An atom's number is its place in the cell, and a bonded neighbour is any atom within about 1.3 times the sum of the covalent radii, which at a saddle can be a mere contact. Energies count from the surface before the step, with any arriving gas far away. The dipole is the whole cell's, and is positive where its positive end is on top. The room above a site is the mean distance to the inhibitors' nearest heavy atom from points 1.5, 3 and 4.5 Å above it, each counted up to 6 Å. Positions are those of the precursor and the atoms that hold it, with the vacuum along +z.", "rates": "Rates are by transition-state theory, from each named method's energies on r²SCAN+rVV10's structures, with a value for each temperature. The spread is the range of the methods' logarithms. rev-vdW-DF2 and optB88-vdW are close kin, so their agreement shows little. Gases are ideal, with their translation, rigid rotation, symmetry number and spin. Estimated vibrations come from a rule of ours, which turns a gas's rigid motions into soft vibrations and is fitted to calculated ones, so their prefactors are only typical ones. On 919 calculated states, most of them outside that fit, it misses the free energy's thermal part by 12% on average (about 13-fold in a rate at 280 °C), and by far more with bulky ligands, so it's shifted to match a like calculated state where there is one. For a bulky precursor that is bonded or reacting on an insulator's layer, that shift instead comes from fits of ours to how tightly its structure is held, made on about 4,000 calculated states. With each face left out in turn, they miss those states' thermal part by 5% on average (about threefold in a rate at 250 °C). They're less sure in the most crowded states, and at a top that is no saddle. On a conductor's layer the same fits are used, and are less sure, since they were made on insulators. They're corrected there by half of their mean miss on the clean face, for that precursor or else for others. Every site is taken to cover 0.2 nm², to match the calculated one, to ignore its neighbours and to trap each molecule that strikes it while it's empty. Desorption follows from that by detailed balance. “At once” marks a constant over kT/h, about 10¹³ s⁻¹, where this theory fails and no spread is given. A reaction's rate is how fast an unreacted site is converted for good, if that were its only reaction. A product can fall back until its by-product leaves, or until a further step uses it up, which is assumed to take a second. Only the time that a site spends unreacted is counted, unless a reaction's note says otherwise, so a rate can exceed that step's. The rate includes the wait for a molecule, so it can't exceed the collisions, and methods that all reach that limit may still differ on the barrier. Tunnelling, other conformers and a weakly bound molecule's free gliding are left out, so the spread isn't the whole error. These are single steps on an ideal face, and not rates of growth."}, "known_errors": ["This method's transition states missed our check against measurements: r²SCAN+rVV10 put 18 of 19, mostly of small molecules on silicon and metals, lower against the gas than experiments do, and was off by 0.38 eV on average (76% of their mean size, or 3.7 decades in a rate at 250 °C), and rev-vdW-DF2 by 0.30 eV (59%). A second check judged r²SCAN+rVV10's mean errors by pass marks that we fixed beforehand. Its measurements are mostly of small molecules, and its desorptions mostly of weakly bound ones, near 200 K. The 55 free-energy barriers to desorption from metals were 22% off, mostly too high, which passes, but is no better than guessing one value for all (rev-vdW-DF2 was 30% off, mostly too low, and misses). Without Au and Ag r²SCAN+rVV10's error is 32%, which would miss. The 31 on bare oxides and graphite were 18% off, which passes (rev-vdW-DF2 was 29% off, and misses). The 20 prefactors of desorption were 1.5 decades off, mostly too high, which only just passes, but is no better than guessing one value for all. The 16 free-energy barriers to a first reaction on metals were 26% off, mostly too low, which misses (rev-vdW-DF2 was 26% off, mostly too low, and misses). The 14 free-energy barriers to a layer's decomposition on metals were 51% off, mostly too high, which misses, and is no better than guessing one value for all (rev-vdW-DF2 was 50% off, and misses). The worst was four times too high, in a perfect layer that left its fragments no free site, and 3 more layers gave no value. The 10 chances that a precursor reacts at a collision were 4.2 decades off, too high in 8, which misses, and is no better than guessing one value for all (rev-vdW-DF2 was 4.0 decades off, too high in 8, and misses). About half of those references are our estimates from the dose that saturates a face, whereas the calculation is for its best site. The 12 chances that H₂ or CH₄ reacts at a collision with a metal were 1.6 decades off, too high in 12, which passes (rev-vdW-DF2 was 1.0 decades off, too high in 10, and passes). The 43 full layers' densities were 27% off, which misses. On metals the outcome was right for 42 of 43 molecules that react on heating, and 18 of 27 that leave whole, which misses. Another 5 of its slowest cases hadn't ended. No rate was checked for a precursor of Mo, Ru or Hf, on a native oxide, or for any precursor on a layer.", "The layer is one packing in a small periodic cell, on an ideal slab, and a missing molecule repeats in every cell. A real layer has a range of gaps, and boundaries and dirt, and can spread aside to make room. A co-reactant can also change it, as by hydrolysing a silane's remaining ligands. So these numbers don't say whether a real film grows. No barrier in a layer has been checked against a measurement.", "Forty cases on layers were searched again, from another seed and with twice the effort. In r²SCAN+rVV10, 76 bound states moved by 0.06 eV on average (5% of the binding), and three were lower by 0.2 to 0.9 eV. 126 reactions' tops moved by 0.15 eV (13% of their mean distance from the gas's level): 12 were lower by 0.2 to 1.3 eV, and 14 higher by 0.2 to 1.0. So the fastest rate at 250 °C moved over a hundredfold on 17 of 75 faces. Both searches share their potentials and their rules for sites, and can miss the same path.", "Outside the rates, energies are electronic ones, extrapolated to no smearing, with no zero-point, thermal or entropy terms and no spin–orbit coupling. They hold for this slab and coverage, and the slab's size wasn't varied for this case.", "These are calculated steps on ideal slabs, and no forecast of whether or where a film grows, even where the methods agree. A rule that we built on such steps called 22 of 50 published cases of selective deposition rightly (44%), where always saying “no selectivity” gets 25."], "on_the_full_layer": {"the_layer_alone": {"room_above_the_roomiest_site_Å": 2.4, "work_function_eV": 3.45, "dipole_e_Å": 1.18}, "binding": {"doubts": ["Some of these results are doubtful; see the notes after them."], "value": {"quantity": "adsorption energy of the whole precursor, which is negative where it binds", "eV": {"r²SCAN+rVV10": -0.56, "optB88-vdW": -0.64, "rev-vdW-DF2": -0.4}, "agreement": "The slab's 3 methods with dispersion agree on the sign, and span 0.24 eV, or 43% of r²SCAN+rVV10's value."}, "held_by": "bonding of its O to the face's Mo", "shortest_distances_Å": {"its O to the face's Mo": 2.21}, "height_of_its_Mo_above_the_undisturbed_layer's_highest_heavy_atom_Å": 2.7, "bader_charge_of_the_bound_molecule_e": -0.25, "notes_on_the_results": {"doubts": ["The whole precursor binds more strongly once it has entered between the inhibitors, which is listed as a reaction.", "The search moved inhibitors by up to 2.4 Å across the face, and the energies include that. No barrier to those moves was calculated, so the layer may block more than this shows."]}}, "reactions": [{"sort": "scission of its Mo–CO bond", "equation": "Mo(CO)₆ → Mo(CO)₅* + CO*", "outcome": "Its products didn't keep their bonds as DFT relaxed them."}, {"sort": "the whole precursor's entry between the inhibitors, to bind there", "equation": "Mo(CO)₆ → Mo(CO)₆*, between the inhibitors"}], "not_searched": ["No attack on the inhibitor was searched, since none of the usual sorts suits it and this precursor."], "rates": {"celsius": [150, 250, 350], "gas_pressure_Pa": 10, "log10_collisions_with_a_site_per_second": [4.2, 4.2, 4.1], "the_whole_molecule": {"vibrations": "estimated", "entropy_of_adsorption_J_per_mol_K_at_250_C_and_1_bar": -171, "desorption": {"log10_prefactor_per_second_at_250_C": 16.9, "arrhenius_activation_energy_eV_at_250_C": {"r²SCAN+rVV10": 0.53, "optB88-vdW": 0.61}, "log10_rate_constant_per_second": {"r²SCAN+rVV10": [10.5, 11.7, 12.5], "rev-vdW-DF2": [12.5, "at once", "at once"], "optB88-vdW": [9.6, 11.0, 11.9], "spread": [2.9, null, null]}}, "log10_share_of_sites_taken_if_it_did_not_react": {"r²SCAN+rVV10": [-6.3, -7.6, -8.4], "rev-vdW-DF2": [-8.3, -9.2, -9.8], "optB88-vdW": [-5.4, -6.8, -7.8], "spread": [2.9, 2.4, 2.0]}}, "reactions": [{"equation": "Mo(CO)₆ → Mo(CO)₆*, between the inhibitors"}]}}, "on_the_layer_with_one_molecule_missing": {"the_layer_alone": {"room_above_the_roomiest_site_Å": 4.3, "work_function_eV": 3.54, "dipole_e_Å": 1.12}, "binding": {"value": {"quantity": "adsorption energy of the whole precursor, which is negative where it binds", "eV": {"r²SCAN+rVV10": -0.68, "optB88-vdW": -0.72, "rev-vdW-DF2": -0.53}, "agreement": "The slab's 3 methods with dispersion agree on the sign, and span 0.19 eV, or 28% of r²SCAN+rVV10's value."}, "held_by": "bonding of its O to the face's Mo", "shortest_distances_Å": {"its O to the face's Mo": 2.22}, "height_of_its_Mo_above_the_undisturbed_layer's_highest_heavy_atom_Å": 2.8, "bader_charge_of_the_bound_molecule_e": -0.22, "notes_on_the_results": {"doubts": ["The whole precursor binds more strongly once it has entered between the inhibitors, which is listed as a reaction."]}}, "reactions": [{"sort": "scission of its Mo–CO bond", "equation": "Mo(CO)₆ → Mo(CO)₅* + CO*"}, {"sort": "the whole precursor's entry between the inhibitors, to bind there", "equation": "Mo(CO)₆ → Mo(CO)₆*, between the inhibitors"}], "not_searched": ["No attack on the inhibitor was searched, since none of the usual sorts suits it and this precursor."], "rates": {"celsius": [150, 250, 350], "gas_pressure_Pa": 10, "log10_collisions_with_a_site_per_second": [4.2, 4.2, 4.1], "the_whole_molecule": {"vibrations": "estimated", "entropy_of_adsorption_J_per_mol_K_at_250_C_and_1_bar": -170, "desorption": {"log10_prefactor_per_second_at_250_C": 16.8, "arrhenius_activation_energy_eV_at_250_C": {"r²SCAN+rVV10": 0.65, "rev-vdW-DF2": 0.5, "optB88-vdW": 0.68}, "log10_rate_constant_per_second": {"r²SCAN+rVV10": [9.0, 10.5, 11.5], "rev-vdW-DF2": [10.8, 12.0, 12.8], "optB88-vdW": [8.6, 10.2, 11.3], "spread": [2.2, 1.8, 1.5]}}, "log10_share_of_sites_taken_if_it_did_not_react": {"r²SCAN+rVV10": [-4.8, -6.4, -7.4], "rev-vdW-DF2": [-6.6, -7.8, -8.6], "optB88-vdW": [-4.5, -6.1, -7.2], "spread": [2.1, 1.7, 1.4]}}, "reactions": [{"equation": "Mo(CO)₆ → Mo(CO)₅* + CO*"}, {"equation": "Mo(CO)₆ → Mo(CO)₆*, between the inhibitors"}]}}, "run_times": ["annealing of the layer with the learned potential PET-MAD and D3(BJ), 2 runs (112 to 120 atoms): 295 to 356 s each on 16 vCPUs (AMD EPYC, Intel Xeon).", "search for the precursor's poses on the layer with the learned potential PET-MAD and D3(BJ), 2 runs (125 to 133 atoms): 545 to 623 s each on 16 vCPUs (AMD EPYC).", "search for the precursor's reaction in the layer with the learned potential PET-MAD and D3(BJ), 2 runs (125 to 133 atoms): 3,026 to 3,685 s each on 16 vCPUs (AMD EPYC).", "r²SCAN+rVV10 relaxation of a molecule in the DFT code, with the learned potential PET-MAD choosing the steps (13 atoms): 85 s on 8 vCPUs (AMD EPYC).", "r²SCAN+rVV10 single point of a molecule in the DFT code, with a search for lower electronic states (13 atoms): 46 s on 8 vCPUs (AMD EPYC).", "r²SCAN+rVV10 relaxation, with the learned potential PET-MAD choosing the steps, 11 runs (112 to 133 atoms): 68 to 1,210 s each on 16 vCPUs (AMD EPYC, Intel Xeon).", "anneals by molecular dynamics, and relaxations with a learned potential, and not DFT, 3 runs (125 to 133 atoms): 176 to 224 s each on one shared H100.", "r²SCAN+rVV10 single point, with a search for lower electronic states, 10 runs (112 to 133 atoms): 1,235 to 4,213 s each on 16 vCPUs (AMD EPYC, Intel Xeon).", "r²SCAN+rVV10 held relaxation, with the learned potential PET-MAD choosing the steps, 4 runs (125 to 133 atoms): 458 to 911 s each on 16 vCPUs (AMD EPYC, Intel Xeon).", "rev-vdW-DF2 single point, with a search for lower electronic states, 10 runs (112 to 133 atoms): 557 to 1,955 s each on 16 vCPUs (AMD EPYC, Intel Xeon).", "optB88-vdW single point, with a search for lower electronic states, 10 runs (112 to 133 atoms): 553 to 2,226 s each on 16 vCPUs (AMD EPYC, Intel Xeon).", "rev-vdW-DF2 single point of a molecule in the DFT code, with a search for lower electronic states (13 atoms): 25 s on 8 vCPUs (AMD EPYC).", "optB88-vdW single point of a molecule in the DFT code, with a search for lower electronic states (13 atoms): 25 s on 8 vCPUs (AMD EPYC).", "r²SCAN+rVV10 search for a saddle in the DFT code, with the learned potential PET-MAD choosing the steps (125 atoms): 8,690 s on 16 vCPUs (Intel Xeon)."]}